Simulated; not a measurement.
{"material": "amorphous SiO₂/largely crystalline HfO₂ with an oxide layer of 50% Hg and 50% Ta", "family": "dipole layers between amorphous silica and largely crystalline hafnia", "design": {"dopant": "Hg", "codopant": "Ta", "share": 50}, "added_cations_1e14_per_cm2": {"Hg": 3.63, "Ta": 3.63}, "method": "Learned potentials made this structure. NEP89 quenched the two films, and PET-MAD relaxed them, and then, with every mass set to 25 u, melted the middle of the stack at 5000 K, held it at 3200 K for 4.5 ps, cooled it to 1400 K in 9 ps and then to 100 K, and relaxed it. r²SCAN at 500 eV (PAW, Γ point, dipole correction) then relaxed it for up to 12 steps, towards 0.12 eV/Å. Atoms tagged 0 stayed where the potentials put them, and those tagged 2 moved as one body. The undoped stacks' and crystalline oxides' values were calculated beforehand in the DFT code, with the same PAW files. A threshold shift is the vacuum step of a blank, which is the same stack with a layer of HfO₂, less this stack's.", "check_against_measurements": "This method missed its check: for six elements, differences between mean shifts were 0.32 V off, where 0.25 was allowed and predicting no change gives 0.44. That supports a large change's direction, and not its size. The other quantities are unchecked. No measured shift was compared for Hg.", "limits": "There is no silicon channel, gate metal or fixed charge, and the layer was put at the interface by hand. The potentials have no explicit long-range electrostatics. PET-MAD's energies favour large dipoles more than r²SCAN's do, so it probably exaggerates differences between layers. The slab's free faces can set its gap. The melt's height is fixed by an assumed volume for each oxide, which the added thickness mostly repeats.", "note": "This is one small glass. Its step scatters from glass to glass by 0.6 to 1.2 V, depending on the layer, so only the mean of many is a prediction. A state's shares are as the DFT code divides it among the atoms, and another division would give other shares.", "zero_of_the_shifts": "The blank only adds HfO₂ to HfO₂, which should shift nothing, yet its vacuum step lies 0.26 ± 0.05 V from that of the stack with no layer, for an unknown cause. So the zero of these shifts is unsure by about that much, and those from the blank were mostly more negative than the measured ones.", "r2SCAN": {"vacuum_step_hafnia_less_silica_eV": -1.518, "slab_gap_eV": 2.154, "highest_filled_state_shares": {"O": 0.95, "Si": 0.0, "Hf": 0.05, "Hg": 0.0, "Ta": 0.0}, "lowest_empty_state_shares": {"O": 0.45, "Si": 0.02, "Hf": 0.01, "Hg": 0.48, "Ta": 0.04}, "threshold_shift_V": 0.024, "largest_force_left_eV_per_angstrom": 0.339, "dopants": {"Hg": {"effective_coordination_number": 2.43, "oxygen_bond_angstrom": 2.048, "share_of_its_oxygens_on_Si": 0.8, "share_of_its_oxygens_on_Hf": 0.3}, "Ta": {"effective_coordination_number": 4.9, "oxygen_bond_angstrom": 1.926, "share_of_its_oxygens_on_Si": 0.22, "share_of_its_oxygens_on_Hf": 0.67}}, "Si_O_Si_bridges": 41, "oxygens_on_one_Si": 14, "O_O_bonds": 0}, "HSE06_on_that_structure": {"vacuum_step_hafnia_less_silica_eV": -1.601, "slab_gap_eV": 3.273}, "structure_from_the_learned_potentials": {"cell_angstrom": [10.5, 10.5, 30.0], "elements": "O Si Si O O Si Si O O Si O O Si O O O O O Si O O O O O O O O O Si O O Si O O O Si Si O O O Si O O O Si O O Si O O Si Si Si O Si O O O O Si O O Si Si Si O Si Si O O O O Hf Hf O Hf Hf O O O Hf Hf O O O O O O O O O O Hf O O O Hf Hf Hf O O O O O O Hf O Hf O O O O O O O O O Hf Hf Hf O O O Hf O O O Hf O O Hf Hf Hf O O Hf O O Hf O O Hf O Hf O Hg Hg Hg O O O Ta O O O Hg O O Ta Ta O O Ta O O O", "tags": "1000101111101001001100001010101011101111000010000101110001101010001001101211121122121222121222211212211122211212112222212111111212112122221111221111111111111111111111", "positions_angstrom": [[10.026, 0.102, 10.072], [2.773, 7.508, 6.316], [5.548, 6.995, 7.12], [3.584, 1.217, 8.061], [1.652, 1.553, 9.765], [3.217, 6.475, 8.826], [9.586, 5.699, 10.726], [5.427, 8.673, 17.054], [3.27, 10.047, 10.277], [4.578, 2.442, 11.998], [8.443, 2.464, 9.505], [2.497, 7.604, 7.915], [4.544, 9.291, 15.809], [8.548, 8.969, 6.158], [0.393, 4.509, 6.894], [1.346, 0.045, 11.923], [6.854, 7.806, 7.632], [10.115, 5.268, 9.257], [3.198, 1.084, 9.616], [3.286, 2.716, 12.936], [9.142, 8.653, 8.728], [6.147, 5.694, 6.358], [2.276, 0.732, 5.928], [8.913, 0.657, 7.695], [0.392, 6.264, 11.514], [10.33, 0.14, 5.55], [10.331, 2.281, 11.493], [8.212, 4.478, 7.602], [0.595, 1.042, 10.871], [4.796, 1.503, 5.778], [8.914, 4.374, 11.397], [2.027, 4.667, 6.848], [2.955, 6.573, 10.372], [7.456, 9.98, 12.561], [4.061, 2.144, 10.463], [0.05, 9.358, 9.148], [4.887, 5.071, 17.13], [2.566, 5.346, 12.516], [5.44, 1.093, 12.266], [2.329, 8.07, 12.226], [6.69, 4.342, 7.059], [7.545, 0.778, 5.434], [4.416, 7.71, 6.164], [2.776, 3.269, 6.438], [6.925, 0.712, 11.705], [5.593, 3.934, 8.201], [2.401, 5.958, 5.88], [9.656, 5.201, 7.71], [9.346, 6.672, 7.099], [7.793, 2.058, 12.001], [8.824, 0.057, 6.163], [1.982, 6.546, 11.666], [2.104, 9.302, 11.184], [1.057, 8.58, 10.125], [1.202, 10.078, 6.256], [2.55, 5.073, 8.336], [4.798, 6.534, 8.48], [8.354, 6.713, 10.622], [4.825, 0.396, 15.726], [6.364, 1.635, 6.191], [8.809, 8.175, 14.208], [6.475, 1.238, 7.774], [8.852, 2.802, 11.067], [3.366, 1.736, 6.545], [7.773, 1.135, 8.757], [0.888, 9.844, 7.846], [2.876, 4.164, 13.599], [8.456, 7.984, 7.424], [6.737, 3.186, 5.946], [1.482, 3.938, 14.378], [7.099, 0.378, 10.072], [1.851, 8.677, 5.662], [4.516, 3.84, 20.288], [4.577, 2.163, 24.14], [5.95, 2.13, 20.501], [7.711, 3.234, 20.415], [1.128, 8.705, 20.318], [2.826, 1.014, 24.564], [7.881, 6.081, 19.184], [2.483, 1.502, 16.327], [2.824, 10.08, 23.036], [6.329, 10.079, 23.035], [2.843, 4.721, 20.98], [4.576, 3.416, 22.558], [3.782, 6.177, 16.67], [6.329, 8.706, 24.505], [9.827, 8.705, 24.516], [8.088, 8.668, 22.553], [10.454, 10.265, 20.894], [2.824, 6.267, 24.565], [8.879, 7.319, 16.906], [4.577, 0.691, 22.749], [9.824, 4.825, 23.041], [8.076, 5.944, 22.745], [6.328, 1.014, 24.563], [8.042, 3.516, 18.402], [8.129, 7.449, 20.513], [4.576, 7.413, 24.137], [1.039, 5.447, 20.264], [1.068, 8.667, 22.553], [8.079, 3.418, 22.556], [10.263, 7.266, 20.469], [6.175, 7.276, 20.955], [3.391, 0.192, 18.243], [1.076, 0.695, 22.748], [2.823, 4.827, 23.043], [4.575, 5.941, 22.75], [0.869, 1.693, 20.655], [3.935, 2.574, 18.808], [6.328, 3.455, 24.511], [2.838, 1.853, 20.927], [8.079, 0.694, 22.744], [0.338, 9.716, 16.066], [1.59, 6.042, 18.503], [1.075, 3.416, 22.561], [2.822, 8.707, 24.504], [6.326, 6.266, 24.563], [8.079, 2.161, 24.138], [6.326, 4.828, 23.04], [4.423, 8.021, 20.649], [4.578, 8.666, 22.553], [0.946, 6.261, 15.729], [2.968, 9.777, 20.9], [4.294, 0.838, 19.959], [6.341, 5.518, 16.529], [9.344, 2.082, 20.168], [6.314, 4.61, 20.989], [8.078, 7.413, 24.136], [10.094, 4.798, 17.506], [9.822, 3.453, 24.514], [6.678, 9.767, 18.098], [10.007, 2.861, 18.225], [1.073, 7.414, 24.137], [4.692, 3.522, 16.568], [9.823, 6.262, 24.565], [9.827, 10.075, 23.038], [9.826, 1.01, 24.566], [1.074, 5.942, 22.749], [2.097, 7.151, 17.028], [10.415, 2.683, 16.275], [9.708, 4.746, 20.998], [8.141, 5.459, 17.417], [2.826, 3.456, 24.516], [1.076, 2.16, 24.143], [0.741, 1.022, 18.557], [7.39, 6.358, 14.135], [4.628, 6.652, 14.271], [7.961, 8.342, 11.639], [5.839, 1.056, 18.083], [4.869, 5.076, 18.75], [7.951, 10.04, 16.539], [9.168, 8.812, 15.884], [0.952, 3.457, 19.489], [7.996, 8.988, 19.366], [1.458, 8.799, 18.319], [5.788, 4.21, 10.119], [2.566, 7.236, 20.601], [8.893, 4.917, 15.1], [1.698, 0.021, 17.216], [0.111, 4.482, 15.61], [4.942, 8.612, 14.386], [4.158, 4.722, 14.384], [4.294, 1.748, 17.032], [5.396, 9.601, 19.883], [2.943, 9.027, 16.185], [5.474, 3.806, 12.032]]}, "structure_after_r2SCAN": {"cell_angstrom": [10.5, 10.5, 30.0], "elements": "O Si Si O O Si Si O O Si O O Si O O O O O Si O O O O O O O O O Si O O Si O O O Si Si O O O Si O O O Si O O Si O O Si Si Si O Si O O O O Si O O Si Si Si O Si Si O O O O Hf Hf O Hf Hf O O O Hf Hf O O O O O O O O O O Hf O O O Hf Hf Hf O O O O O O Hf O Hf O O O O O O O O O Hf Hf Hf O O O Hf O O O Hf O O Hf Hf Hf O O Hf O O Hf O O Hf O Hf O Hg Hg Hg O O O Ta O O O Hg O O Ta Ta O O Ta O O O", "tags": "1000101111101001001100001010101011101111000010000101110001101010001001101211121122121222121222211212211122211212112222212111111212112122221111221111111111111111111111", "positions_angstrom": [[10.031, 0.094, 10.078], [2.773, 7.508, 6.316], [5.548, 6.995, 7.12], [3.584, 1.217, 8.061], [1.661, 1.541, 9.784], [3.217, 6.475, 8.826], [9.724, 5.662, 10.774], [6.709, 8.114, 17.791], [3.266, 10.012, 10.256], [4.575, 2.414, 12.011], [8.451, 2.456, 9.504], [2.497, 7.604, 7.915], [5.676, 8.739, 16.67], [8.548, 8.969, 6.158], [0.393, 4.509, 6.894], [1.352, 0.002, 11.92], [6.854, 7.806, 7.632], [10.115, 5.268, 9.257], [3.199, 1.056, 9.614], [3.287, 2.693, 12.957], [9.142, 8.653, 8.728], [6.147, 5.694, 6.358], [2.276, 0.732, 5.928], [8.913, 0.657, 7.695], [0.592, 6.064, 11.557], [10.33, 0.14, 5.55], [10.332, 2.25, 11.512], [8.212, 4.478, 7.602], [0.604, 1.021, 10.884], [4.796, 1.503, 5.778], [8.956, 4.367, 11.384], [2.027, 4.667, 6.848], [3.043, 6.46, 10.406], [7.494, 10.003, 12.619], [4.069, 2.097, 10.479], [0.05, 9.358, 9.148], [5.909, 4.581, 18.026], [2.776, 5.405, 12.794], [5.461, 1.078, 12.288], [2.391, 8.04, 12.21], [6.69, 4.342, 7.059], [7.545, 0.778, 5.434], [4.416, 7.71, 6.164], [2.776, 3.269, 6.438], [6.95, 0.716, 11.723], [5.593, 3.934, 8.201], [2.401, 5.958, 5.88], [9.656, 5.201, 7.71], [9.346, 6.672, 7.099], [7.792, 2.075, 11.998], [8.824, 0.057, 6.163], [2.149, 6.459, 11.763], [2.106, 9.259, 11.171], [1.046, 8.548, 10.123], [1.202, 10.078, 6.256], [2.55, 5.073, 8.336], [4.798, 6.534, 8.48], [8.609, 6.795, 10.759], [5.962, -0.163, 16.564], [6.364, 1.635, 6.191], [9.527, 7.904, 15.182], [6.475, 1.238, 7.774], [8.868, 2.8, 11.063], [3.366, 1.736, 6.545], [7.773, 1.135, 8.757], [0.888, 9.844, 7.846], [2.98, 4.092, 13.759], [8.456, 7.984, 7.424], [6.737, 3.186, 5.946], [1.644, 3.844, 14.635], [7.12, 0.37, 10.09], [1.851, 8.677, 5.662], [5.652, 3.286, 21.208], [5.803, 1.747, 25.069], [7.134, 1.522, 21.407], [8.84, 2.652, 21.377], [2.347, 8.309, 21.241], [4.052, 0.599, 25.493], [8.974, 5.791, 20.107], [3.65, 1.017, 17.154], [4.049, 9.665, 23.966], [7.555, 9.663, 23.964], [4.076, 4.289, 21.908], [5.802, 3.0, 23.487], [4.797, 5.634, 17.492], [7.554, 8.29, 25.434], [11.052, 8.29, 25.445], [9.313, 8.252, 23.483], [11.724, 9.903, 21.782], [4.05, 5.852, 25.494], [9.955, 6.976, 17.865], [5.802, 0.276, 23.678], [11.05, 4.41, 23.97], [9.302, 5.528, 23.674], [7.553, 0.598, 25.492], [9.176, 3.095, 19.39], [9.348, 7.065, 21.492], [5.802, 6.998, 25.066], [2.26, 5.061, 21.216], [2.294, 8.252, 23.483], [9.304, 3.002, 23.486], [11.467, 6.901, 21.409], [7.41, 6.828, 21.999], [4.52, -0.28, 19.061], [2.301, 0.279, 23.677], [4.049, 4.411, 23.972], [5.801, 5.525, 23.68], [2.099, 1.352, 21.611], [5.181, 2.061, 19.624], [7.554, 3.04, 25.44], [4.113, 1.461, 21.757], [9.304, 0.279, 23.674], [1.502, 9.23, 16.901], [2.715, 5.641, 19.418], [2.301, 3.001, 23.49], [4.048, 8.291, 25.434], [7.552, 5.85, 25.493], [9.304, 1.746, 25.068], [7.552, 4.412, 23.969], [5.638, 7.484, 21.629], [5.803, 8.25, 23.483], [1.988, 5.837, 16.587], [4.191, 9.352, 21.826], [5.484, 0.293, 20.77], [7.366, 5.15, 17.464], [10.599, 1.71, 21.095], [7.484, 4.066, 21.876], [9.304, 6.998, 25.065], [11.174, 4.44, 18.459], [11.048, 3.038, 25.444], [7.854, 9.224, 18.999], [11.215, 2.519, 19.143], [2.299, 6.999, 25.067], [5.803, 3.071, 17.341], [11.049, 5.846, 25.495], [11.052, 9.66, 23.968], [11.052, 0.595, 25.495], [2.3, 5.526, 23.679], [3.156, 6.688, 17.906], [11.568, 2.395, 17.136], [10.979, 4.379, 21.94], [9.226, 4.98, 18.429], [4.052, 3.041, 25.445], [2.301, 1.745, 25.072], [1.883, 0.642, 19.365], [7.971, 6.593, 15.922], [5.002, 6.184, 14.889], [8.139, 8.407, 11.724], [6.972, 0.477, 18.939], [5.945, 4.566, 19.639], [9.206, 9.699, 17.552], [10.276, 8.423, 16.792], [2.191, 3.058, 20.388], [9.132, 8.651, 20.406], [2.599, 8.383, 19.214], [5.756, 4.166, 10.123], [3.743, 6.787, 21.539], [9.751, 4.627, 16.237], [2.809, -0.42, 18.103], [0.993, 4.159, 16.405], [6.005, 7.914, 15.266], [4.232, 4.392, 14.722], [5.444, 1.255, 17.847], [6.454, 8.968, 20.605], [4.106, 8.478, 17.075], [5.426, 3.802, 12.042]]}, "run_times": ["melt and quench of 2 cells with the learned potential PET-MAD, 64 runs (166 atoms): 2,967 to 5,848 s each on 4 vCPUs (AMD EPYC, Intel Xeon).", "r²SCAN relaxation, 120 runs (166 atoms): 178 to 1,209 s each on 16 vCPUs (AMD EPYC, Intel Xeon).", "HSE06 single point, 3 runs (166 atoms): 631 to 930 s each on 16 vCPUs (AMD EPYC, Intel Xeon)."]}